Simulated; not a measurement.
{"formula": "Ca2Pt4Ge3", "space_group": "Cmce", "property": "optical response and colour of a metal", "method": {"name": "r²SCAN", "program": "dft", "known_error": "In our tests on 21 metals, its reflectance near 633 nm missed the measured one by 4 percentage points in the median, but by 19 to 28 in copper, TiN and AuAl₂, and in an earlier test by 38 in VN."}, "notes": ["The spectrum is that of independent particles, without local fields or spin–orbit coupling. The free electrons' damping isn't calculated, but taken as 0.1 eV. The transitions between bands are smeared by 0.1 eV, and their lifetimes, which would smooth peaks and dips, are left out.", "A reflectance is a flat surface's at normal incidence, and the colour is that of its mirror reflection in daylight. They and ε are means over polarisations. The film is free-standing and has that mean ε, and the sunlight is AM1.5G. The sphere is far smaller than the wavelength, and a value for a range is a mean over photon energy.", "The lowest plasmon is taken as the first energy at which ε₁ rises through zero with an ε₂ under 2, or under 5 if that zero is sharp. The strongest peak of energy loss can lie far higher. Over 8 eV ε₁ often grazes zero, so the plasmon can be many eV wide, and another zero could have counted. Its energy hasn't been tested against measurement."], "structure": {"cell": {"a": 5.734, "b": 15.266, "c": 7.364}, "sites": [["Ca", "8f", 0, 0.1016, 0.4037], ["Pt", "8e", 0.25, 0.4318, 0.25], ["Pt", "8f", 0, 0.1796, 0.02], ["Ge", "4a", 0, 0, 0], ["Ge", "8e", 0.25, 0.2629, 0.25]], "relaxed_in": "r²SCAN", "starting_structure": "a calculated one from the Alexandria database"}, "values": {"unscreened_plasma_energy_of_free_electrons_eV": 4.1, "least_unscreened_plasma_energy_over_polarisations_eV": 4.01, "polarisation_of_plasmon_and_onset": "none, as they are those of the mean ε", "lowest_plasmon_eV": 13.95, "interband_onset_eV": null, "reflectance_percent": {"450 nm": 42, "550 nm": 53, "633 nm": 59, "650 nm": 60}, "permittivity_at_633_nm": {"ε1": -6.4, "ε2": 15}, "interband_ε2": {"0.5 eV": 84, "0.75 eV": 52, "1 eV": 37, "1.25 eV": 27, "1.5 eV": 18, "2 eV": 14, "3 eV": 9.8, "5 eV": 7.2}, "plasmonic_quality_−ε1/ε2_at_633_nm": 0.43, "colour_CIELAB": {"L*": 78, "a*": 1, "b*": 11, "C*": 11}, "sunlight_absorbed_by_an_opaque_piece_percent": 38, "daylight_through_a_10_nm_film_percent": 34, "width_of_hyperbolic_range_eV": 0.0, "absorption_of_a_small_sphere_in_water_um2_per_um3": {"400 to 700 nm": 22, "700 to 1350 nm": 5.6}, "mean_interband_ε2_from_800_to_2500_nm": 40}, "ground_state": {"method": "r²SCAN", "program": "dft", "energy_above_hull_meV_per_atom": 49, "magnetic_order": "none"}, "notes_on_the_results": {"notes": ["The free electrons' plasma energy is 4.10 eV (4.1 along a, 4.2 along b and 4.0 along c). The mean ε₁ first rises through zero at 2.85 eV, but with an ε₂ of 9.6 that is too damped to count as a plasmon. The lowest zero that is sharp, or has little loss, is the plasmon at 13.95 eV.", "The mean ε₂ of the transitions between bands is already over 1 at 0.3 eV, the lowest energy that is looked at, so no onset is given. A clear window, in which it stays under 1 just above the plasmon, is looked for only where the plasmon lies under 5 eV.", "The absorption of a small sphere of it in water has no strong, clear peak between 0.5 and 5 eV, but rises to 51 μm² per μm³ by 5 eV. The sphere's plasmon needs ε₁ near −3.5 and a small ε₂.", "From 2.62 eV to 4.55 eV, ε₁ is negative for one polarisation and positive for another, and that is the widest of several such stretches. But to count as hyperbolic it has to be larger in size than ε₂ in both, and no such range is 0.05 eV wide. Within that stretch it comes nearest at 4.23 eV, where ε is −1.2 + 6.0i along a, 1.0 + 6.8i along b and 1.6 + 8.0i along c."]}, "run_times": {"this_property": ["r²SCAN single point with independent-particle optics (18 atoms, 192 k-points, 96-point k-mesh for the optics, 291 bands, k·p interpolation between the k-points): 72 s on 16 vCPUs (Intel Xeon)."]}}